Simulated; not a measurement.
{"formula": "KTbP4O12", "space_group": "P2_1", "property": "Bader charges", "method": {"name": "r²SCAN, with Bader's analysis of the density", "program": "our DFT code", "known_error": "In our tests on ten compounds of lanthanides with 4f in the core, our DFT code's charge on the lanthanide was 0.03 to 0.08 e higher than VASP's, and no other element's differed by more."}, "notes": ["Sites are numbered by element in the order of the structure's list, and are given only where an element's atoms differ by 0.05 e or more.", "A Bader charge is not an oxidation state: in a salt it's usually smaller, and in an alloy it also counts how the atoms share the space.", "Our own script averages the atoms' charges, and gives any maximum of the density on a bond between two like atoms of a non-metal or metalloid to those atoms.", "The remaining notes are on the crystal's structure and ground state.", "Tb is calculated as trivalent, with its 4f electrons held in the core, so their moment and levels are left out. Its PAW file is pslibrary's, regenerated with an added f projector that was set by agreement with VASP.", "Tb's filled 4f level can really lie above the anions' bands, and narrow the gap greatly.", "The gap in r²SCAN is usually too narrow, unless a real 4f level lies inside it."], "values": {"mean_charges_e": {"K": 0.89, "Tb": 2.39, "P": 3.88, "O": -1.57}, "charges_of_unlike_sites_e": {"O1": -1.55, "O2": -1.61, "O3": -1.55, "O4": -1.55, "O5": -1.55, "O6": -1.61, "O7": -1.61, "O8": -1.55, "O9": -1.55, "O10": -1.55, "O11": -1.54, "O12": -1.62}, "mean_basin_volumes_Å3": {"K": 19.8, "Tb": 13.4, "P": 2.9, "O": 16.0}}, "structure": {"cell": {"a": 7.245, "b": 8.323, "c": 7.88, "beta": 91.68}, "sites": [["K", "2a", 0.2326, -0.0015, 0.2802], ["Tb", "2a", 0.2631, 0.3131, 0.757], ["P", "2a", 0.0637, 0.9377, 0.9044], ["P", "2a", 0.1158, 0.5656, 0.4006], ["P", "2a", 0.4009, 0.7304, 0.9022], ["P", "2a", 0.4978, 0.4637, 0.3803], ["O", "2a", 0.0264, 0.7205, 0.3529], ["O", "2a", 0.0363, 0.4254, 0.279], ["O", "2a", 0.074, 0.4097, 0.962], ["O", "2a", 0.1106, 0.509, 0.5791], ["O", "2a", 0.1805, 0.0835, 0.9274], ["O", "2a", 0.1886, 0.7804, 0.8895], ["O", "2a", 0.3243, 0.577, 0.3423], ["O", "2a", 0.3334, 0.0659, 0.615], ["O", "2a", 0.4136, 0.5678, 0.8261], ["O", "2a", 0.4655, 0.363, 0.533], ["O", "2a", 0.4739, 0.7594, 0.0782], ["O", "2a", 0.4903, 0.3551, 0.214]], "relaxed_in": "r²SCAN", "starting_structure": "a calculated one from the Materials Project"}, "ground_state": {"method": "r²SCAN", "program": "our DFT code", "energy_above_hull_meV_per_atom": 0, "magnetic_order_without_4f_moments": "none"}, "run_times": {"this_property": ["Our DFT code, r²SCAN single point with Bader charges (36 atoms, 90 k-points): 54 s on 16 vCPUs (AMD EPYC)."]}}